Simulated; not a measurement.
{"formula": "Zr4Cu", "space_group": "I4/m", "property": "relaxed structure and formation energy", "method": {"name": "r²SCAN", "program": "dft", "known_error": "On alloys and other crystals with few anions or none in our tests, it missed measured formation enthalpies by 0.05 eV per atom and volumes by 1.5% on average. Its competing phases and elements may have used any of our builds. Put on one zero, their energies agreed within 0.13 meV per atom in nine of ten, but about one magnetic run in fifty ended in another state."}, "notes": ["A learned potential took the relaxation's first steps, and DFT finished it. No distortion of lower symmetry was looked for, except any that an order of spins or orbitals brings, so the crystal may be unstable against one.", "The hull is built from a list of measured and predicted phases of these elements, in the same method. Most of those were relaxed by a learned potential and then loosely by DFT, which in a few left the potential's cell as it was.", "In our tests the cohesive energies of 22 transition metals missed by 0.4 eV per atom on average, and a compound carries its elements' errors in proportion.", "The states at the Fermi level are averaged over about 0.1 eV.", "The formation energy is relative to ω-Zr (lower in r²SCAN than its usual form) and fcc Cu.", "Our list of phases has no other structure of this formula, so none was compared."], "structure": {"cell": {"a": 8.02, "c": 3.239}, "sites": [["Zr", "8h", 0.2224, 0.4186, 0], ["Cu", "2a", 0, 0, 0]], "relaxed_in": "r²SCAN", "before_relaxation": {"source": "a calculated one from the Alexandria database", "space_group": "I4/m", "cell": {"a": 8.046, "c": 3.239}, "sites": [["Zr", "8h", 0.2206, 0.4186, 0], ["Cu", "2a", 0, 0, 0]]}}, "values": {"formation_energy_eV_per_atom": -0.01, "energy_above_hull_meV_per_atom": 67, "cohesive_energy_eV_per_atom": 5.34, "band_gap_eV": 0.0, "states_at_fermi_level_per_eV_per_atom": 1.11, "unenhanced_sommerfeld_coefficient_mJ_per_K2_per_mol_of_atoms": 2.61, "density_g_per_cm3": 6.83, "volume_Å3_per_atom": 20.83, "magnetic_order": "none", "dimensions_of_bonding": 3, "is_polar": false, "nearest_neighbours_Å": {"Zr–Cu": 2.83}, "neighbours": {"Zr": "2 Cu at 2.83 Å (70° apart) and 11 Zr (10 at 3.14 to 3.28 and 1 at 3.80 Å)", "Cu": "8 Zr at 2.83 Å and 2 Cu at 3.24 Å"}, "lowest_mixture_of_other_formulas": [{"formula": "Zr2Cu", "space_group": "I4/mmm", "share_of_atoms": 0.6, "formation_energy_eV_per_atom": -0.128, "structure_is_from": "the Materials Project"}, {"formula": "Zr", "share_of_atoms": 0.4}], "energy_above_that_mixture_meV_per_atom": 67}, "notes_on_the_results": {"notes": ["The relaxed crystal is itself among the listed phases, one from Alexandria.", "No lower state came from starting with parallel or opposed spins. The first, coarse run had moments, which died in the relaxation."]}, "run_times": {"relaxation_and_ground_state": ["The learned potential PET-MAD, first guess at the structure, which DFT may not use (5 atoms): 11 s on 4 vCPUs (AMD EPYC).", "r²SCAN single point, 15 runs: from 7 s (5 atoms, 384 k-points, light settings) to 23 s (5 atoms, 324 k-points, spin-polarised, light settings) on 4 vCPUs (AMD EPYC), summing to 3.6 min.", "r²SCAN single point, 2 runs (10 atoms, 192 k-points, spin-polarised, light settings): 17 s each on 16 vCPUs (AMD EPYC).", "r²SCAN relaxation, 2 runs (5 atoms, 375 k-points, spin-polarised, 5 steps): 11 to 13 s each on 16 vCPUs (AMD EPYC).", "r²SCAN single point with band energies (5 atoms, 648 k-points, bands at 317 k-points): 14 s on 4 vCPUs (AMD EPYC).", "Together these used 32 vCPU-minutes."]}}